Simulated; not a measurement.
{"formula": "C12H19NO6", "space_group": "P2_1", "property": "refractive index and optical absorption", "method": {"name": "r²SCAN+rVV10 by independent particles, moved to HSE06's gap, without excitons, local fields, phonons or spin–orbit coupling", "program": "dft", "known_error": "In our tests on three crystals of molecules or rare-gas atoms the refractive index was 6 to 9% too high, partly because their relaxed cells are denser than the measured ones."}, "notes": ["The onsets rest on HSE06's gap, which is too narrow in such crystals, and leave out excitons, which lower a real edge and so take back much of that error, or reverse it. In our two tests, that gap lay 0.3 and 0.4 eV above the measured edge of absorption.", "The remaining notes are on the crystal's structure and ground state.", "In a crystal of molecules, the gap in r²SCAN+rVV10 was typically 35 to 45% narrower than by G₀W₀ in our tests."], "values": {"refractive_index_at_long_wavelengths": 1.62, "electronic_permittivity": 2.63, "refractive_index_at_589_nm": 1.64, "refractive_index_at_589_nm_by_polarisation": {"at 28° from c": 1.61, "along b": 1.65, "at 50° from a": 1.66}, "birefringence_at_long_wavelengths": 0.051, "birefringence_at_589_nm": 0.055, "abbe_number": 48, "onset_of_direct_absorption_at_1_per_μm_eV": 5.09, "onset_above_band_gap_eV": 0.0, "onset_of_direct_absorption_at_10_per_μm_eV": 5.46, "direct_absorption_at_589_nm_per_μm": 0, "efficiency_of_an_ideal_solar_cell_0.5_μm_thick_by_direct_absorption_percent": 0.0}, "structure": {"cell": {"a": 9.646, "b": 6.077, "c": 11.425, "beta": 111.85}, "sites": [["C", "2a", 0.0115, 0.0185, 0.1097], ["C", "2a", 0.0515, 0.8428, 0.1991], ["C", "2a", 0.0688, 0.2062, 0.8334], ["C", "2a", 0.1038, 1, 0.781], ["C", "2a", 0.131, 0.4784, 0.9702], ["C", "2a", 0.159, 0.6877, 0.5868], ["C", "2a", 0.252, 0.5209, 0.547], ["C", "2a", 0.2629, 0.8668, 0.6659], ["C", "2a", 0.3792, 0.7539, 0.7801], ["C", "2a", 0.376, 0.4787, 0.4065], ["C", "2a", 0.429, 0.9477, 0.1542], ["C", "2a", 0.4637, 0.5784, 0.7369], ["H", "2a", 0.0284, 0.1732, 0.5639], ["H", "2a", -0.0002, 0.9125, 0.729], ["H", "2a", 0.0785, 0.158, 0.1052], ["H", "2a", 0.11, 0.596, 0.6452], ["H", "2a", 0.1532, 0.8216, 0.2806], ["H", "2a", 0.1689, 0.8935, 0.86], ["H", "2a", 0.2081, 0.5615, 0.0518], ["H", "2a", 0.182, 0.3831, 0.4965], ["H", "2a", 0.252, 0.1773, 0.7275], ["H", "2a", 0.2883, 0.3704, 0.3442], ["H", "2a", 0.3207, 0.9408, 0.6092], ["H", "2a", 0.324, 0.6718, 0.8366], ["H", "2a", 0.3492, 0.0597, 0.0885], ["H", "2a", 0.3672, 0.8321, 0.1902], ["H", "2a", 0.4229, 0.576, 0.35], ["H", "2a", 0.4646, 0.3782, 0.4729], ["H", "2a", 0.4734, 0.1809, 0.8773], ["H", "2a", 0.5012, 0.8764, 0.9455], ["H", "2a", 0.4718, 0.161, 0.3118], ["O", "2a", 0.0479, 0.784, 0.4828], ["O", "2a", 0.1817, 0.2887, 0.9368], ["O", "2a", 0.3151, 0.628, 0.4701], ["O", "2a", 0.363, 0.4233, 0.6541], ["O", "2a", 0.4836, 0.9109, 0.8564], ["O", "2a", 0.4943, 0.3314, 0.9114], ["N", "2a", 0.1813, 0.0479, 0.6949]], "relaxed_in": "r²SCAN+rVV10", "starting_structure": "a measured one from the Crystallography Open Database"}, "ground_state": {"method": "r²SCAN+rVV10", "program": "dft", "energy_above_hull_meV_per_atom": 230, "magnetic_order": "none"}, "notes_on_the_results": {"notes": ["Every transition is moved up by 0.89 eV, which makes the least direct gap 5.09 eV, as in HSE06. That is also its band gap.", "The transition across r²SCAN+rVV10's least direct gap, at Γ, is weak: its Kane energy 2|p|²/m is 0.61 eV, as a mean over polarisations. The first transition at that point whose mean Kane energy is 1 eV or more lies 2.19 eV higher.", "Some polarisation reaches 1 per μm at 5.09 eV, and at 5.66 eV all of them do, a spread of 0.57 eV. The first polarisation lies along b and the last at 11° from a, 90° apart.", "Up to 12 eV, the mean ε₂, smoothed by 0.1 eV, has peaks of 1.1 at 5.8 eV and 2.1 at 7.2 eV."]}, "run_times": {"this_property": ["HSE06 single point with band energies (76 atoms, 12 k-points, bands at 6 k-points): 42 s on 16 vCPUs (Intel Xeon).", "r²SCAN+rVV10 single point with independent-particle optics (76 atoms, 36 k-points, 18-point k-mesh for the optics, 272 bands, k·p interpolation between the k-points): 53 s on 16 vCPUs (AMD EPYC).", "r²SCAN+rVV10 single point with independent-particle optics (76 atoms, 36 k-points, 1 k-point for the optics, 108 empty bands): 37 s on 16 vCPUs (AMD EPYC).", "Together these used 35 vCPU-minutes."]}}